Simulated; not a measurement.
{"property": "binding energies and charge levels of a defect pair", "host": "wurtzite AlN", "formula": "AlN", "space_group": "P6_3mc", "defect": "an interstitial H next to an interstitial H", "symbol": "H_i–H_i", "method": "The defects' values and the gaps are calculated by DFT, and not measured. The main ones are the hybrid HSE06's, with PBE0's and r²SCAN's beside them where those were obtained. The program is the DFT code, a plane-wave PAW code, at 420 eV, with one mean-value k-point in each supercell. In every functional the cell is held at r²SCAN's lattice, and the host's sites and the distances between them are r²SCAN's. At each charge r²SCAN relaxed many starts in the small cell (sites, bonds made or broken, spins and random moves), and the best of those in the main cell. HSE06 then relaxed the best few at the charges that might be stable, with further starts where a carrier might settle on one atom. PBE0, whose gap is wider, relaxed HSE06's lowest states again. Charged cells have Kumagai and Oba's correction (Phys. Rev. B 89, 195205), by our own code, with the static permittivity. Band edges are the perfect crystal's in the same functional, a hybrid's from a coarse mesh plus r²SCAN's change to a fine one, and they aren't shifted to the measured gap. As a check of the size, r²SCAN's lowest structures were relaxed again in the large cell. There is no spin–orbit coupling, dispersion term or vibrational energy. Each run's spin is collinear and fixed. Open shells with no net spin were tried only on dangling bonds in a covalent crystal, or where some moments had turned over by themselves. Holes on separate anions were mostly tried only with parallel spins, so their net spin is undecided.", "known_error": "Against 60 measured levels of pairs, most of them in Si and none a deep one in an oxide, this method's HSE06 missed by 0.09 eV on average and by at most 0.42, so close levels or spins may be in the wrong order, and 14 of the 60 came out metastable or at or beyond a band's edge. Against 18 measured binding energies HSE06 missed by 0.21 eV on average and by at most 0.74, nearly always binding too strongly. Other functionals' values weren't checked against measurements. Levels in wide-gap oxides and nitrides are probably less sure, since they move with the share of exact exchange. The large cell moved about 95% of r²SCAN's levels and bindings by 0.09 eV or less, though it tends to move a layered host's further. Searching 61 defects again, with three times the random moves, found a lower state in HSE06 for 5 of them, by 0.2 to 0.5 eV, and at 7 of 183 stable charges.", "definitions": "The two parts are nearest neighbours of their kinds of site, and an interstitial lies beside its partner or on an atom beside it. A binding energy is the separate parts' energy less the pair's, so it's positive where they attract. At a fixed charge the parts share it in the cheapest way that their counted states allow, which may leave a hole (h⁺) or an electron (e⁻) to the crystal. At a given Fermi level each has its own stable charge, and electrons come and go at that level. A neutral defect is the lowest of its neutral state and its charged ones with their carriers given to the crystal, at the band's edge or self-trapped. Each charge has the lowest sites, shape and spin that were found for it, so a level may join states on unlike sites. Levels are thermodynamic. Stable charges, structures and unlabelled values are HSE06's. A level at or just beyond an edge is of a localised state, and may lie inside the real gap, above all where HSE06's is too narrow. Another functional's values are for the same charges, from its own valence band, and may lie outside its own gap. They're left out where no such state was obtained in it, or its lowest isn't counted. A state isn't counted if a carrier has over 30% of its weight spread on the far half of the atoms, so shallow, hydrogen-like levels are missing, and such a donor or acceptor shows as charged across the gap. Nor is one in which the host breaks down at an extreme charge, by joining its anions with more holes than the parts bring or by further atoms leaving their sites, though most that have a milder charge's shape do count, as do most pairs with v_O at +2. Such states weren't searched in full. A state's energy is its cell's less the perfect cell's, with its electrons exchanged at the valence band's top and no reservoir for its atoms. Its nearest atoms are in Å from its middle. An atom's moment is the spin in its share of the cell, which can be a neighbour's dangling bond's. A small v is a vacancy.", "notes_with_values_in_HSE06_unless_they_name_another_method": [], "band_gap_eV": {"HSE06": 5.6, "PBE0": 6.32, "r2SCAN": 4.88}, "binding_energies": {"at_fixed_charge": [{"reaction": "H_i(+1) + H_i(+1) → H_i–H_i(+2)", "binding_eV": {"HSE06": -0.28, "PBE0": -0.28, "r2SCAN": -0.29, "r2SCAN_in_the_large_cell": -0.28}}, {"reaction": "H_i(-1) + H_i(+1) → H_i–H_i(0)", "binding_eV": {"HSE06": 1.6, "PBE0": 1.6, "r2SCAN": 1.62, "r2SCAN_in_the_large_cell": 1.61}}, {"reaction": "H_i(-1) + H_i(-1) → H_i–H_i(-2)", "binding_eV": {"HSE06": -0.36, "PBE0": -0.36, "r2SCAN": -0.37, "r2SCAN_in_the_large_cell": -0.37}}], "by_fermi_level_in_HSE06": [{"fermi_level": "the valence band's top", "reaction": "H_i(+1) + H_i(+1) → H_i–H_i(+2)", "binding_eV": {"HSE06": -0.28}}, {"fermi_level": "mid-gap", "reaction": "H_i(+1) + H_i(+1) + 2 e⁻ → H_i–H_i(0)", "binding_eV": {"HSE06": 0.73}}, {"fermi_level": "the conduction band's bottom", "reaction": "H_i(-1) + H_i(-1) → H_i–H_i(-2)", "binding_eV": {"HSE06": -0.36}}], "between_neutral_defects_in_HSE06": {"binding_eV": {"HSE06": 3.28}, "with_their_carriers_in_the_crystal": []}}, "stable_charges_in_HSE06": [2, 0, -2], "charge_transition_levels": [{"transition": "(+2/0)", "above_valence_band_eV": {"HSE06": 2.3, "PBE0": 2.68, "r2SCAN": 1.66, "r2SCAN_in_the_large_cell": 1.68}, "below_conduction_band_in_HSE06_eV": 3.3}, {"transition": "(0/-2)", "above_valence_band_eV": {"HSE06": 4.21, "PBE0": 4.59, "r2SCAN": 3.61, "r2SCAN_in_the_large_cell": 3.61}, "below_conduction_band_in_HSE06_eV": 1.38}], "levels_of_metastable_charges_between": [{"transition": "(+2/+1)", "above_valence_band_eV": {"HSE06": 4.39, "r2SCAN": 2.97}, "below_conduction_band_in_HSE06_eV": 1.21}, {"transition": "(+1/0)", "above_valence_band_eV": {"HSE06": 0.2, "r2SCAN": 0.35}, "below_conduction_band_in_HSE06_eV": 5.4}, {"transition": "(0/-1)", "above_valence_band_eV": {"HSE06": 5.56, "r2SCAN": 4.85}, "below_conduction_band_in_HSE06_eV": 0.04}, {"transition": "(-1/-2)", "above_valence_band_eV": {"HSE06": 2.87, "r2SCAN": 2.37}, "below_conduction_band_in_HSE06_eV": 2.73}], "parts_alone": {"H_i": {"stable_charges_in_HSE06": [1, -1], "charge_transition_levels": [{"transition": "(+1/-1)", "above_valence_band_eV": {"HSE06": 3.23, "PBE0": 3.61, "r2SCAN": 2.62, "r2SCAN_in_the_large_cell": 2.62}, "below_conduction_band_in_HSE06_eV": 2.37}], "levels_of_metastable_charges_between": [{"transition": "(+1/0)", "above_valence_band_eV": {"HSE06": 4.07, "r2SCAN": 3.36}, "below_conduction_band_in_HSE06_eV": 1.53}, {"transition": "(0/-1)", "above_valence_band_eV": {"HSE06": 2.39, "r2SCAN": 1.87}, "below_conduction_band_in_HSE06_eV": 3.2}]}}, "states": [{"method": "HSE06", "charge": 2, "stable_for_fermi_levels_eV": [0.0, 2.3], "net_spin_μB": 0, "structure": "One H lies between the sites, with 1 N at 1.01 Å. One H lies between the sites, with 1 N at 1.02 Å. Those two atoms are 3.59 Å apart. Of the host's other atoms, these have drawn together: Al–Al from 3.07 to 2.57 Å, Al–Al from 3.07 to 2.58 Å, N–Al from 3.08 to 2.05 Å and Al–N from 3.08 to 2.08 Å. Of the host's other atoms, these have drawn apart: Al–N from 1.90 to 3.04 Å and Al–N from 1.90 to 2.77 Å.", "energy_eV": {"HSE06": -33.583}, "of_which_Kumagai_Oba_correction_eV": 0.844, "nearest_atoms": ["H 0.02 -1.30 1.23", "H -0.02 1.30 -1.23", "N 0.01 -1.17 2.23", "N 0.00 0.72 -0.40", "Al 0.01 0.64 -3.17", "Al 0.01 -1.10 -0.81", "Al -1.62 1.55 0.21", "Al 1.63 1.55 0.20", "Al 1.61 -2.09 2.68", "Al -1.59 -2.09 2.68", "N -1.58 1.53 -3.01", "N 1.60 1.53 -3.02", "Al 0.01 0.67 2.68", "N 1.57 -2.05 -0.55", "N -1.55 -2.05 -0.56", "N -1.55 3.30 -0.46"], "next_state_found": {"method": "HSE06", "higher_by_eV": {"HSE06": 0.15}, "net_spin_μB": 0, "structure": "One H lies between the sites, with 1 N at 1.01 Å. One H lies between the sites, with 1 N at 1.03 Å. Those two atoms are 1.81 Å apart. Of the host's other atoms, these have drawn together: Al–Al from 3.07 to 2.53 Å, Al–Al from 3.07 to 2.53 Å and N–Al from 3.08 to 1.97 Å. Of the host's other atoms, these have drawn apart: Al–N from 1.90 to 3.04 Å."}}, {"method": "HSE06", "charge": 1, "stable_for_fermi_levels_eV": null, "net_spin_μB": 1, "structure": "One H lies between the sites, with 1 N at 1.08 Å. One H lies between the sites, with 1 N at 1.05 Å. Those two atoms are 3.75 Å apart. Of the host's other atoms, these have drawn apart: Al–N from 1.90 to 2.92 Å. Its largest moments, in μB, are 0.27 on H, 0.20 on Al and 0.15 on N.", "energy_eV": {"HSE06": -29.192}, "of_which_Kumagai_Oba_correction_eV": 0.227}, {"method": "HSE06", "charge": 0, "stable_for_fermi_levels_eV": [2.3, 4.21], "net_spin_μB": 0, "structure": "One H lies between the sites, with 1 H at 0.74 Å, 3 N at 2.01 Å and 6 Al at 2.10 to 2.33 Å. One H lies between the sites, with 1 H at 0.74 Å, 3 Al at 1.85 Å and 3 N at 2.05 to 2.06 Å. Those two atoms are 0.74 Å apart.", "energy_eV": {"HSE06": -28.99}, "of_which_Kumagai_Oba_correction_eV": 0, "nearest_atoms": ["H 0.00 0.00 0.37", "H 0.00 0.00 -0.37", "Al -1.58 -0.91 -0.70", "Al 0.00 1.82 -0.69", "Al 1.57 -0.91 -0.70", "N 1.57 -0.91 1.24", "N -1.57 -0.91 1.24", "N 0.00 1.82 1.24", "N -1.58 0.92 -1.30", "N 1.58 0.92 -1.30", "N 0.00 -1.83 -1.30", "Al 0.00 -1.81 1.82", "Al 1.57 0.91 1.82", "Al -1.57 0.91 1.82"]}, {"method": "HSE06", "charge": -1, "stable_for_fermi_levels_eV": null, "net_spin_μB": 1, "structure": "One H lies between the sites, with 3 Al at 1.75 Å. One H lies between the sites, with 6 Al at 2.00 to 2.35 Å, 5 N at 2.14 to 2.36 Å and 1 H at 2.22 Å. Those two atoms are 2.22 Å apart. Its largest moments, in μB, are 0.50 on H.", "energy_eV": {"HSE06": -23.434}, "of_which_Kumagai_Oba_correction_eV": 0.178}, {"method": "HSE06", "charge": -2, "stable_for_fermi_levels_eV": [4.21, 5.6], "net_spin_μB": 0, "structure": "One H lies between the sites, with 3 Al at 1.74 Å. One H lies between the sites, with 3 Al at 1.79 to 1.80 Å. Those two atoms are 2.41 Å apart.", "energy_eV": {"HSE06": -20.561}, "of_which_Kumagai_Oba_correction_eV": 0.75, "nearest_atoms": ["H 0.00 0.00 1.20", "H 0.00 0.00 -1.20", "Al -1.42 -0.82 0.64", "Al 0.00 1.64 0.64", "Al 1.42 -0.82 0.64", "Al 0.00 -1.67 -1.85", "Al 1.45 0.84 -1.85", "Al -1.45 0.84 -1.85", "N -1.68 0.97 0.01", "N 1.68 0.97 0.01", "N 0.00 -1.94 0.01", "N 1.58 -0.91 2.57", "N -1.58 -0.91 2.57", "N 0.00 1.83 2.57", "N 1.62 -0.93 -2.56", "N -1.62 -0.93 -2.56", "N 0.00 1.87 -2.56", "Al 0.00 -1.79 3.10", "Al -1.55 0.90 3.10", "Al 1.55 0.90 3.10"], "next_state_found": {"method": "HSE06", "higher_by_eV": {"HSE06": 0.08}, "net_spin_μB": 0, "structure": "One H lies between the sites, with 3 Al at 1.73 to 1.76 Å. One H lies between the sites, with 3 Al at 1.74 to 1.77 Å. Those two atoms are 4.03 Å apart."}}], "search": {"charges_tried": [-4, -3, -2, -1, 0, 1, 2, 3, 4], "r2SCAN_relaxations_in_the_small_cell": 473, "r2SCAN_relaxations_in_the_main_cell": 51, "HSE06_relaxations": 10}, "host_crystal": {"lattice": "relaxed in r²SCAN", "primitive_cell_Å": ["3.1066 0.0000 0.0000", "-1.5533 2.6904 0.0000", "0.0000 0.0000 4.9785"], "atoms_Å": ["Al 0.0000 1.7936 0.0010", "Al 1.5533 0.8968 2.4902", "N 0.0000 1.7936 1.9008", "N 1.5533 0.8968 4.3900"], "static_permittivity_in_r2SCAN_xx_yy_zz": [7.7, 7.7, 9.1], "supercells": {"small": {"atoms": 72, "nearest_image_Å": 9.6}, "main": {"atoms": 160, "nearest_image_Å": 12.4, "matrix": [[-4, 0, 0], [1, -2, 2], [2, 5, 0]], "k_point": [0.188, 0.145, 0.25]}, "large": {"atoms": 320, "nearest_image_Å": 15.9}}}, "run_times": ["search of many r²SCAN relaxations, four at a time, in the small cell, 11 runs (73 to 74 atoms): 279 to 964 s each on 16 vCPUs (AMD EPYC, Intel Xeon).", "r²SCAN relaxation, in the main cell, 52 runs: 26 to 140 s each on 8 vCPUs (AMD EPYC, Intel Xeon).", "HSE06 band edges, in the primitive cell (4 atoms): 8 s on 32 vCPUs (AMD EPYC).", "r²SCAN band edges, in the primitive cell, 2 runs (4 atoms): 6 to 10 s each on 32 vCPUs (AMD EPYC).", "HSE06 relaxation, in the main cell, 11 runs: 5 to 13 s each on one H100.", "r²SCAN relaxation, in the large cell: 29 s on 32 vCPUs (AMD EPYC).", "r²SCAN relaxation, in the large cell, 3 runs: 4 to 6 s each on one H100.", "PBE0 relaxation, in the main cell, 4 runs: 4 to 5 s each on one H100.", "PBE0 band edges, in the primitive cell (4 atoms): 9 s on 32 vCPUs (AMD EPYC)."]}